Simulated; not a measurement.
{"formula": "ZrPdCuZn", "space_group": "F-43m", "property": "plasma frequency and Fermi velocity", "method": {"name": "r²SCAN", "program": "The DFT code and BoltzTraP2 26.3.1", "known_error": "In our tests on 28 metals, its plasma frequencies missed the measured ones by 13% in the median and were mostly too high, most of all in the magnets Fe and FeSn, at 1.7 and 2.6 times the measured."}, "notes": ["BoltzTraP2 interpolated the bands from 120 irreducible k-points. The sums over the Fermi surface are at 300 K, without spin–orbit coupling. The plasma frequency is Drude's, unscreened. All electrons are taken to have one mean free path λ, which isn't calculated. Correlations that make electrons heavier are left out."], "structure": {"cell": {"a": 6.297}, "sites": [["Zr", "4a", 0, 0, 0], ["Pd", "4c", 0.25, 0.25, 0.25], ["Cu", "4d", 0.75, 0.75, 0.75], ["Zn", "4b", 0.5, 0.5, 0.5]], "relaxed_in": "r²SCAN", "starting_structure": "a calculated one from the Open Quantum Materials Database"}, "values": {"plasma_frequency_eV": 4.79, "rms_fermi_velocity_1e5_m_per_s": 4.46, "resistivity_times_mean_free_path_1e-16_ohm_m2": 10.2}, "ground_state": {"method": "r²SCAN", "program": "dft", "energy_above_hull_meV_per_atom": 65, "magnetic_order": "none"}, "notes_on_the_results": {"notes": ["On their own k-mesh, these sums have 0.69 states per eV and atom at the Fermi level."]}, "run_times": {"this_property": ["r²SCAN single point with band energies, 3 runs (4 atoms, 9×9×9 k-mesh): from 7 s (bands at 56 k-points) to 20 s (bands at 320 k-points) on 4 vCPUs (AMD EPYC), summing to 38 s.", "BoltzTraP2, band interpolation and Boltzmann transport, 2 runs (4 atoms, 4 bands): 11 s (56 irreducible k-points) and 12 s (120 irreducible k-points) on 4 vCPUs (Intel Xeon).", "Together these used 4.1 vCPU-minutes."]}}